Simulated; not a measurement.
{"formula": "La2SiO4Se", "space_group": "Pbcm", "property": "point defect", "of": {"defect": "Al on Si's site"}, "method": {"name": "HSE06 supercell at one k-point, with the atoms held where r²SCAN left them after a search in PBEsol, and corrected for its size", "program": "VASP 6.6.1, with our DFT code for the band gap and the permittivities, and pydefect 0.10.1 for the correction", "known_error": "Only two deep acceptors' levels were checked, which were 0.06 and 0.13 eV deeper than measured; it binds localised holes less deeply than our study in r²SCAN, by up to 2 eV in the widest gaps."}, "notes": ["Charges from +1 to −1 were calculated, in a supercell of 64 atoms whose images lie 9.7 Å apart. There, at one mean-value k-point, away from Γ, VASP relaxed nine defect structures with PBEsol, and then, with r²SCAN, the best at each charge that the defect held. A relaxation stops, often at its first step in the second functional, once it is predicted to gain under 4 meV more in the first or 8 meV in the second, and that gain is counted. One that runs out of steps may have up to 50 meV left. The size correction (after Kumagai and Oba) uses a static permittivity of 16 to 32 by axis.", "This Al has no valence electron left to give once the defect's charge is −1, so at +1 the further holes are on the host's atoms. Only the nearest neighbours are listed, so longer bonds may be left out.", "The remaining notes are on the crystal's structure and ground state.", "The gap in r²SCAN is typically 20 to 30% too narrow, by our tests."], "caution": "Some of these results are doubtful; see the notes after them.", "structure": {"cell": {"a": 6.303, "b": 7.346, "c": 11.221}, "sites": [["La", "4c", 0.1067, 0.25, 0], ["La", "4d", 0.3754, 0.5381, 0.25], ["Si", "4c", 0.6114, 0.25, 0], ["O", "8e", 0.2341, 0.5789, 0.0325], ["O", "8e", 0.4529, 0.2313, 0.6154], ["Se", "4d", 0.0803, 0.8989, 0.25]], "relaxed_in": "r²SCAN", "starting_structure": "a calculated one from the Materials Project"}, "values": {"host_band_gap_eV": 3.75, "stable_charges": null, "transition_levels": [{"charges": "+1/-1", "above_valence_band_eV": null, "below_conduction_band_eV": null}]}, "ground_state": {"method": "r²SCAN", "program": "our DFT code", "energy_above_hull_meV_per_atom": 0, "magnetic_order": "none"}, "notes_on_the_results": {"notes": ["VASP then ran HSE06 on four of the defect's structures and on the perfect cell, with the atoms held. Those are the states that were stable in r²SCAN or might become so, and the hybrid hasn't tested any other charge. The valence-band top is the perfect cell's highest level, moved by r²SCAN's step from its k-point to the true top, and the gap of 3.8 eV is HSE06's by our DFT code.", "The study in r²SCAN has these doubts. A hole traps itself beside it by 0.55 eV, and in the perfect crystal by 0.40 eV, so the defect hardly binds it, and the energy and levels at a charge of 0 aren't counted. The hybrid ran only on its structures, so a level beside a charge of 0 isn't settled here either.", "As the Fermi level rises through the gap, the defect's charge seems to go from +1 to −1. (+1/−1) isn't settled, and came out 0.57 eV above the valence-band top and 3.18 eV below the conduction-band bottom. It takes more than one electron at once (negative U), and there the charge 0 lies 0.26 eV higher.", "Counting from the valence-band top, the study from r²SCAN's energies, in the same gap, has (+1/0) unsettled at 0.32 eV; (0/−1) at 0.55 eV. That study's energy at a charge of 0 isn't plain r²SCAN's, whose self-interaction tends to spread a carrier. The trapped hole's energy is taken from its orbital, as calculated in the same structure without that carrier. Not all of that study's levels are settled.", "At a charge of −1, it has 4 O at 1.76 Å, where Si had 4 O at 1.64 Å. At a charge of +1, it has 4 O at 1.76 Å, where Si had 4 O at 1.64 Å, and one Se atom has moved 1.0 Å off its site, and two Se have formed a bond of 2.41 Å.", "With self-interaction taken out, the study in r²SCAN traps a hole 0.55 eV from the valence-band top, at a charge of 0. Methods can differ by half an eV or more on such a carrier, even on one structure.", "Much of the conduction-band bottom lies on La, whose 4f levels r²SCAN misplaces, so the defect's levels are less sure than usual.", "HSE06 often makes so wide a gap too narrow, by a few tenths of an eV or, in the widest, by over 2 eV, so levels may lie further from one edge or both than is given, and one just inside the true gap may be missed."]}, "run_times": {"this_property": ["Our DFT code, r²SCAN single point (32 atoms, 16 k-points): 63 s on 4 vCPUs (AMD EPYC 7R43).", "Our DFT code, HSE06 single point (32 atoms, 16 k-points): 3.7 min on 16 vCPUs (Intel Xeon).", "Our DFT code, r²SCAN single point with band energies (32 atoms, 54 k-points, bands at 4 k-points): 17 s on 16 vCPUs (Intel Xeon).", "Our DFT code, r²SCAN DFPT Γ-point phonons, permittivity and Born charges with their ground state (32 atoms, 36 k-points, further k-points of its own for the field's response): 3.6 min on 16 vCPUs (AMD EPYC).", "pydefect, finite-size charge corrections, 15 runs: 2 to 4 s each on 4 vCPUs (AMD EPYC), summing to 40 s.", "Its runs, timed or not, include those on the perfect crystal, and the semilocal search for the defect's structures."]}}